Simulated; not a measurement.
{"formula": "Rb3Tl3GeO8", "space_group": "R-3m", "property": "refractive index and optical absorption", "method": {"name": "r²SCAN by independent particles, moved to HSE06's gap, without excitons, local fields, phonons or spin–orbit coupling", "program": "dft", "known_error": "In our tests on 54 crystals with direct gaps over 1.2 eV, it missed the refractive index measured below the gap by 3% on average, while Abbe numbers were about a quarter too high, and absorption near the edge was often only half the measured."}, "notes": ["If p, d or f levels of Tl form a band edge, spin–orbit coupling mixes them, which can brighten a weak or forbidden transition, though not one that parity forbids, and can shrink the spread between polarisations.", "The onsets share the error of HSE06's gap. In our tests on 31 oxides and halides of Zn, Cd, Ga, In, Ge, Sn or Sb, HSE06's gap was nearly always narrower than the measured one, by 0.55 eV on average.", "The remaining notes are on the crystal's structure and ground state.", "The gap in r²SCAN is typically 20 to 30% too narrow, by our tests."], "values": {"refractive_index_at_long_wavelengths": 2.01, "electronic_permittivity": 4.05, "refractive_index_at_589_nm": 2.11, "refractive_index_at_589_nm_by_polarisation": {"across c": 2.17, "along c": 1.98}, "birefringence_at_long_wavelengths": 0.157, "birefringence_at_589_nm": 0.182, "abbe_number": null, "onset_of_direct_absorption_at_1_per_μm_eV": 2.85, "onset_above_band_gap_eV": 0.8, "onset_of_direct_absorption_at_10_per_μm_eV": 3.51, "direct_absorption_at_589_nm_per_μm": 0, "efficiency_of_an_ideal_solar_cell_0.5_μm_thick_by_direct_absorption_percent": 5.7}, "structure": {"cell": {"a": 6.647, "c": 19.668}, "sites": [["Rb", "9d", 0.5, 0, 0.5], ["Tl", "9e", 0.5, 0, 0], ["Ge", "3a", 0, 0, 0], ["O", "6c", 0, 0, 0.2733], ["O", "18h", 0.1428, 0.8572, 0.0548]], "relaxed_in": "r²SCAN", "starting_structure": "a calculated one from the Alexandria database"}, "ground_state": {"method": "r²SCAN", "program": "dft", "energy_above_hull_meV_per_atom": 76, "magnetic_order": "none"}, "notes_on_the_results": {"notes": ["Every transition is moved up by 0.86 eV, which makes the least direct gap 2.17 eV, as in HSE06. The band gap in HSE06 is 2.06 eV, and without phonons nothing is absorbed between the two.", "The transition across r²SCAN's least direct gap, at Γ, is forbidden or nearly so: its Kane energy 2|p|²/m is under 0.01 eV. The first transition at that point whose mean Kane energy is 1 eV or more lies 0.66 eV higher.", "Direct absorption that is under 1 per μm, but can still matter in a thick piece, begins at the least direct gap of 2.17 eV.", "Some polarisation reaches 1 per μm at 2.84 eV, and at 2.92 eV all of them do, a spread of 0.08 eV. By axis, it is first reached at 2.92 eV across c and 2.84 eV along c.", "Up to 9 eV, the mean ε₂, smoothed by 0.1 eV, has peaks of 2.7 at 4.7 eV, 2.6 at 5.8 eV, 4.3 at 6.6 eV and 3.6 at 7.7 eV.", "The mean index rises by 0.0962 from 656 to 486 nm, for an Abbe number of 11.5, which doesn't count, since the crystal absorbs at or near those wavelengths.", "Sunlight (AM1.5G) offers 13.4 mA/cm² above the band gap of 2.06 eV, of which a film 500 nm thick on a mirror, with no reflection at its front, absorbs 3.6 by direct transitions. With only the radiative loss of a perfect absorber with that gap, a film's efficiency would be 5.7%."]}, "run_times": {"this_property": ["HSE06 single point (15 atoms, 4×4×4 k-mesh): 24 s on 16 vCPUs (Intel Xeon).", "r²SCAN single point with independent-particle optics (15 atoms, 108 k-points, 116 bands, k·p interpolation between the k-points): 59 s on 4 vCPUs (Intel Xeon).", "r²SCAN single point with independent-particle optics (15 atoms, 108 k-points, 1 k-point for the optics, 21 empty bands): 23 s on 4 vCPUs (Intel Xeon).", "Together these used 12 vCPU-minutes."]}}